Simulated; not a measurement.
{"material": "amorphous SiO₂/largely crystalline HfO₂ with an oxide layer of 50% Mg and 50% Tm, at 3.6×10¹⁴ cations/cm²", "family": "thinner and thicker dipole layers between amorphous silica and largely crystalline hafnia", "design": {"dopant": "Mg", "codopant": "Tm", "share": 50, "cations": 4}, "added_cations_1e14_per_cm2": {"Mg": 1.81, "Tm": 1.81}, "method": "Learned potentials made this structure. NEP89 quenched the two films, and PET-MAD relaxed them, and then, with every mass set to 25 u, melted the middle of the stack at 5000 K, held it at 3200 K for 4.5 ps, cooled it to 1400 K in 9 ps and then to 100 K, and relaxed it. r²SCAN in our DFT code at 500 eV (PAW, Γ point, dipole correction) then relaxed it for up to 12 steps, towards 0.12 eV/Å. Atoms tagged 0 stayed where the potentials put them, and those tagged 2 moved as one body. The undoped stacks' and crystalline oxides' values were calculated beforehand in our DFT code, with the same PAW files. A threshold shift is the vacuum step of a blank, which is the same stack with a layer of HfO₂, less this stack's. The learned potential is poor for open 4f shells, so it melted Lu in place of Tm, and only the DFT relaxation tells the two apart. There Tm is trivalent, with its 4f electrons held in the core, so their levels are left out of the gap. The blank's layer has as many cations as this one. What HSE06 adds to the blank is taken from a blank with eight. No cell was tested for whether bonds still join the silica to the hafnia.", "check_against_measurements": "At this dose the method failed its check. With La, Al and Y, mean shifts from the blank were 0.165 V off, where predicting no shift gives 0.166, though the three came out in the measured order. From the stack with no layer, which wasn't the check's zero, they were 0.05 V off. The measured values were interpolated or scaled from other doses, and the other elements and quantities are unchecked at this one. Measured with Mg alone, in other stacks: −0.2 V (Ritzenthaler et al., ICICDT 2015) and −0.5 V (Sato et al., VLSI Symposium 2008), both at unknown doses. No measured shift was compared for Tm.", "limits": "There is no silicon channel, gate metal or fixed charge, and the layer was put at the interface by hand. The potentials have no explicit long-range electrostatics. PET-MAD's energies favour large dipoles more than r²SCAN's do, so it probably exaggerates differences between layers. The slab's free faces can set its gap. The melt's height is fixed by an assumed volume for each oxide, which the added thickness mostly repeats.", "note": "This is one small glass. Its step scatters from glass to glass by 0.6 to 1.2 V, depending on the layer, so only the mean of many is a prediction. A state's shares are as our DFT code divides it among the atoms, and another division would give other shares.", "caution": "Some of these results are doubtful; see the notes after them.", "zero_of_the_shifts": "The blank only adds HfO₂ to HfO₂, which should shift nothing, yet its vacuum step lies 0.21 ± 0.05 V from that of the stack with no layer, for an unknown cause. So the zero of these shifts is unsure by about that much, and those from the blank were mostly more negative than the measured ones.", "threshold_shift_of_all_cells_V": {"mean": -0.26, "standard_error": 0.084, "cells": 127, "mean_from_the_stack_with_no_layer": -0.047}, "r2SCAN": {"vacuum_step_hafnia_less_silica_eV": -0.821, "slab_gap_eV": 4.299, "highest_filled_state_shares": {"O": 0.95, "Si": 0.0, "Hf": 0.05, "Mg": 0.0, "Tm": 0.0}, "lowest_empty_state_shares": {"O": 0.54, "Si": 0.41, "Hf": 0.02, "Mg": 0.0, "Tm": 0.02}, "threshold_shift_V": -1.048, "largest_force_left_eV_per_angstrom": 0.093, "dopants": {"Mg": {"effective_coordination_number": 4.83, "oxygen_bond_angstrom": 2.038, "share_of_its_oxygens_on_Si": 0.7, "share_of_its_oxygens_on_Hf": 0.6}, "Tm": {"effective_coordination_number": 5.4, "oxygen_bond_angstrom": 2.236, "share_of_its_oxygens_on_Si": 0.8, "share_of_its_oxygens_on_Hf": 0.3}}, "Si_O_Si_bridges": 40, "oxygens_on_one_Si": 15, "O_O_bonds": 0}, "structure_from_the_learned_potentials": {"cell_angstrom": [10.5, 10.5, 28.0], "elements": "O O O O Si O O Si Si Si O O Si O O O O Si Si O O O O O Si Si O Si O O O O O Si Si Si O Si Si Si Si O O O O O O Si O O O O O O O O O O Si Si Si O O Si O O Si O O O Si O O O Hf O O Hf O O O Hf O O Hf O Hf Hf O O O O Hf Hf Hf O O O Hf Hf O O O O O O O Hf Hf Hf Hf O O Hf Hf O O O O Hf O O Hf Hf O Hf O Hf O O O Hf O O O O O O Hf O O O O O Mg Tm O O Tm O O Mg O", "tags": "010010111110011101101110100110101000000001110010011010100001000001101110212112121222212221121112211222222211111112221111121121121212121222221211111111111", "positions_angstrom": [[6.782, 2.084, 7.628], [10.12, 6.541, 10.414], [2.41, 1.189, 8.426], [6.141, 0.869, 5.389], [9.762, 4.207, 15.416], [6.708, 7.78, 6.657], [5.876, 4.892, 11.835], [7.392, 1.014, 11.242], [10.45, 5.077, 9.877], [7.278, 8.621, 12.048], [0.703, 1.0, 10.303], [4.824, 8.987, 5.51], [7.979, 6.825, 7.075], [4.058, 0.646, 13.434], [4.942, 6.192, 9.752], [0.052, 3.85, 10.782], [10.348, 5.186, 8.311], [2.156, 0.516, 9.881], [8.679, 7.198, 9.966], [9.706, 1.882, 8.031], [0.194, 8.186, 14.533], [6.047, 7.637, 11.622], [8.469, 8.446, 10.939], [5.014, 4.557, 7.826], [3.248, 1.699, 12.504], [10.426, 5.354, 6.695], [1.465, 5.712, 6.243], [1.095, 9.432, 14.011], [2.134, 9.411, 9.47], [2.702, 5.34, 8.521], [7.592, 6.036, 10.279], [10.083, 3.88, 6.139], [7.843, 1.969, 12.476], [9.359, 0.531, 8.865], [7.016, 2.098, 6.016], [4.957, 0.007, 6.117], [5.346, 5.989, 5.567], [6.513, 0.741, 8.486], [1.21, 9.049, 8.149], [5.143, 7.518, 6.177], [9.977, 2.309, 6.485], [6.854, 10.158, 11.961], [7.713, 8.23, 13.536], [0.279, 0.031, 13.205], [9.336, 6.486, 6.2], [7.905, 10.429, 8.504], [3.204, 0.986, 11.02], [2.366, 6.455, 7.394], [0.948, 1.643, 6.15], [1.786, 2.121, 13.055], [6.291, 1.248, 10.036], [7.331, 5.355, 7.264], [9.858, 3.034, 14.244], [8.602, 1.874, 5.676], [3.916, 3.869, 10.327], [1.222, 7.476, 7.939], [6.362, 3.542, 5.616], [3.753, 7.246, 7.04], [2.174, 0.802, 6.83], [6.089, 6.187, 10.896], [5.979, 4.816, 6.545], [10.334, 9.829, 8.424], [5.356, 10.391, 7.715], [4.13, 4.898, 9.142], [1.809, 9.721, 6.802], [2.522, 8.789, 13.543], [4.307, 4.358, 11.879], [3.577, 0.885, 6.009], [8.86, 0.938, 10.453], [3.436, 5.557, 12.392], [0.513, 6.734, 15.175], [8.545, 7.534, 8.395], [7.595, 5.575, 20.785], [9.303, 1.76, 18.892], [2.343, 6.694, 21.081], [2.63, 9.035, 18.112], [3.969, 0.467, 16.6], [9.345, 1.442, 21.082], [0.223, 9.714, 17.778], [7.593, 8.101, 20.592], [7.613, 7.245, 16.484], [4.093, 4.11, 22.181], [4.085, 2.854, 20.598], [5.843, 8.066, 22.544], [2.343, 1.445, 21.083], [2.29, 4.209, 18.48], [5.845, 6.692, 21.076], [4.092, 9.359, 22.179], [2.346, 5.26, 22.611], [5.491, 8.79, 17.443], [6.161, 10.301, 15.271], [0.59, 8.1, 20.595], [7.511, 7.804, 18.36], [2.083, 0.297, 17.427], [2.533, 5.022, 16.562], [5.846, 5.258, 22.605], [0.591, 2.851, 20.6], [9.396, 4.311, 18.608], [9.264, 0.503, 17.287], [5.844, 1.443, 21.081], [9.344, 2.815, 22.553], [2.341, 8.067, 22.551], [5.843, 0.007, 22.608], [2.344, 0.009, 22.609], [4.093, 0.328, 20.789], [7.593, 2.85, 20.597], [5.917, 4.054, 18.419], [6.665, 8.327, 15.173], [7.731, 3.305, 18.3], [0.517, 3.202, 18.444], [4.098, 7.593, 18.388], [3.733, 3.482, 16.523], [1.805, 10.325, 15.303], [0.593, 9.356, 22.18], [7.594, 9.355, 22.178], [9.344, 0.005, 22.609], [5.893, 6.809, 19.02], [2.301, 6.76, 19.048], [3.871, 6.404, 16.875], [3.933, 9.88, 14.801], [9.349, 7.187, 18.923], [7.594, 0.326, 20.791], [5.926, 0.254, 17.347], [4.173, 3.111, 18.454], [9.343, 8.064, 22.547], [0.728, 7.88, 18.472], [9.8, 5.717, 14.811], [7.595, 4.109, 22.178], [7.769, 9.778, 17.935], [9.342, 5.258, 22.607], [4.28, 2.951, 12.644], [0.594, 4.107, 22.184], [7.377, 1.681, 16.954], [5.842, 2.818, 22.549], [0.581, 1.678, 16.947], [0.594, 0.324, 20.79], [0.596, 5.573, 20.791], [2.342, 2.818, 22.554], [9.345, 6.692, 21.078], [4.085, 8.103, 20.595], [9.225, 0.624, 15.329], [4.093, 5.577, 20.79], [5.486, 1.472, 18.869], [2.429, 1.614, 18.891], [0.614, 1.509, 14.771], [7.869, 2.02, 14.705], [0.742, 6.855, 16.778], [1.948, 6.066, 14.765], [10.358, 1.928, 11.931], [4.815, 8.02, 14.55], [8.352, 3.782, 16.123], [3.309, 6.957, 13.627], [0.571, 4.129, 16.416]]}, "structure_after_r2SCAN": {"cell_angstrom": [10.5, 10.5, 28.0], "elements": "O O O O Si O O Si Si Si O O Si O O O O Si Si O O O O O Si Si O Si O O O O O Si Si Si O Si Si Si Si O O O O O O Si O O O O O O O O O O Si Si Si O O Si O O Si O O O Si O O O Hf O O Hf O O O Hf O O Hf O Hf Hf O O O O Hf Hf Hf O O O Hf Hf O O O O O O O Hf Hf Hf Hf O O Hf Hf O O O O Hf O O Hf Hf O Hf O Hf O O O Hf O O O O O O Hf O O O O O Mg Tm O O Tm O O Mg O", "tags": "010010111110011101101110100110101000000001110010011010100001000001101110212112121222212221121112211222222211111112221111121121121212121222221211111111111", "positions_angstrom": [[6.782, 2.084, 7.628], [10.049, 6.503, 10.431], [2.41, 1.189, 8.426], [6.141, 0.869, 5.389], [9.417, 3.916, 15.273], [6.708, 7.78, 6.657], [5.718, 4.908, 11.893], [7.289, 0.974, 11.211], [10.404, 5.054, 9.877], [7.195, 8.578, 12.075], [0.579, 0.998, 10.23], [4.824, 8.987, 5.51], [7.979, 6.825, 7.075], [3.856, 0.564, 13.444], [4.897, 6.191, 9.757], [-0.005, 3.812, 10.763], [10.348, 5.186, 8.311], [2.058, 0.528, 9.866], [8.612, 7.171, 9.977], [9.706, 1.882, 8.031], [-0.085, 7.866, 14.21], [5.958, 7.636, 11.588], [8.403, 8.395, 10.987], [5.014, 4.557, 7.826], [3.058, 1.646, 12.543], [10.426, 5.354, 6.695], [1.465, 5.712, 6.243], [0.771, 9.188, 13.795], [2.102, 9.419, 9.482], [2.702, 5.34, 8.521], [7.516, 6.008, 10.286], [10.083, 3.88, 6.139], [7.642, 1.995, 12.397], [9.359, 0.531, 8.865], [7.016, 2.098, 6.016], [4.957, 0.007, 6.117], [5.346, 5.989, 5.567], [6.513, 0.741, 8.486], [1.21, 9.049, 8.149], [5.143, 7.518, 6.177], [9.977, 2.309, 6.485], [6.809, 10.128, 11.988], [7.49, 8.124, 13.58], [-0.016, -0.137, 13.065], [9.336, 6.486, 6.2], [7.905, 10.429, 8.504], [3.058, 1.001, 11.039], [2.366, 6.455, 7.394], [0.948, 1.643, 6.15], [1.579, 1.982, 13.092], [6.192, 1.191, 10.019], [7.331, 5.355, 7.264], [9.576, 2.733, 14.131], [8.602, 1.874, 5.676], [3.97, 3.775, 10.251], [1.222, 7.476, 7.939], [6.362, 3.542, 5.616], [3.753, 7.246, 7.04], [2.174, 0.802, 6.83], [6.016, 6.168, 10.918], [5.979, 4.816, 6.545], [10.334, 9.829, 8.424], [5.356, 10.391, 7.715], [4.13, 4.898, 9.142], [1.809, 9.721, 6.802], [2.225, 8.631, 13.296], [4.172, 4.291, 11.818], [3.577, 0.885, 6.009], [8.765, 0.934, 10.449], [3.171, 5.452, 12.162], [0.166, 6.443, 14.952], [8.545, 7.534, 8.395], [7.158, 5.188, 20.635], [8.893, 1.376, 18.754], [1.906, 6.307, 20.932], [2.211, 8.681, 18.028], [3.574, 0.095, 16.501], [8.908, 1.055, 20.933], [-0.18, 9.363, 17.627], [7.156, 7.714, 20.443], [7.156, 6.818, 16.35], [3.656, 3.723, 22.032], [3.648, 2.467, 20.449], [5.407, 7.68, 22.395], [1.906, 1.058, 20.933], [1.93, 3.839, 18.302], [5.408, 6.306, 20.927], [3.656, 8.972, 22.03], [1.909, 4.873, 22.462], [5.096, 8.418, 17.308], [5.762, 9.971, 15.169], [0.153, 7.713, 20.446], [7.079, 7.41, 18.209], [1.68, -0.082, 17.298], [2.189, 4.63, 16.374], [5.41, 4.872, 22.455], [0.155, 2.464, 20.45], [8.997, 3.921, 18.493], [8.866, 0.144, 17.137], [5.408, 1.056, 20.932], [8.907, 2.428, 22.403], [1.904, 7.68, 22.401], [5.407, -0.38, 22.458], [1.908, -0.378, 22.459], [3.656, -0.059, 20.639], [7.156, 2.464, 20.447], [5.512, 3.667, 18.305], [6.251, 7.99, 15.091], [7.336, 2.916, 18.223], [0.142, 2.84, 18.307], [3.664, 7.227, 18.245], [3.389, 3.096, 16.353], [1.441, 9.985, 15.168], [0.156, 8.969, 22.03], [7.157, 8.968, 22.028], [8.908, -0.382, 22.46], [5.452, 6.436, 18.876], [1.859, 6.378, 18.882], [3.473, 6.039, 16.726], [3.584, 9.64, 14.643], [8.922, 6.804, 18.767], [7.158, -0.061, 20.641], [5.545, -0.113, 17.213], [3.778, 2.73, 18.311], [8.906, 7.677, 22.398], [0.295, 7.515, 18.312], [9.462, 5.401, 14.602], [7.158, 3.722, 22.028], [7.38, 9.378, 17.723], [8.906, 4.871, 22.457], [4.063, 2.929, 12.663], [0.158, 3.72, 22.034], [6.989, 1.342, 16.838], [5.406, 2.431, 22.4], [0.191, 1.342, 16.809], [0.158, -0.063, 20.64], [0.159, 5.186, 20.641], [1.906, 2.431, 22.405], [8.909, 6.305, 20.928], [3.648, 7.716, 20.445], [8.844, 0.325, 15.191], [3.656, 5.19, 20.64], [5.074, 1.079, 18.74], [1.986, 1.248, 18.756], [0.246, 1.186, 14.709], [7.503, 1.761, 14.594], [0.307, 6.636, 16.548], [1.609, 5.756, 14.593], [10.184, 1.922, 11.918], [4.421, 7.746, 14.405], [8.008, 3.463, 15.956], [2.923, 6.759, 13.463], [0.195, 3.843, 16.304]]}, "notes_on_the_results": {"known_limit": "Where our DFT code holds a lanthanide's 4f shell in the core, it uses pslibrary's PAW files with an added f projector. That projector was set by agreement with VASP, so a repeat in VASP isn't wholly independent. "}, "run_times": ["melt and quench of 2 cells with the learned potential PET-MAD, 64 runs (153 atoms): 1,889 to 3,567 s each on 4 vCPUs (AMD EPYC, Intel Xeon).", "r²SCAN relaxation in our DFT code, 128 runs (153 atoms): 100 to 646 s each on 16 vCPUs (AMD EPYC, Intel Xeon).", "HSE06 single point in our DFT code, 4 runs (153 atoms): 414 to 759 s each on 16 vCPUs (AMD EPYC)."]}